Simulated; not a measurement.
{"formula": "CsIn2PuBr6", "space_group": "P1", "property": "orbital make-up of the electronic states", "method": {"name": "r²SCAN+U (U = 1 eV on Pu), with Löwdin's projections of the states", "program": "dft", "known_error": "We haven't tested it with a U on an f shell, and without a U another choice of orbitals often changes a share by 10 to 60% of itself, and typically moves a centre by 0.1 eV, or by 0.3 for an early metal's d and 0.7 for a metal's p."}, "notes": ["The DFT code projects the states on free atoms' orbitals, made orthogonal by Löwdin's method, and our own script averages over energy, so counts and shares are approximate.", "A shell's centre is the mean energy of the middle 80% of its filled states, over all its element's atoms, and its marks are the means around their 10% and 90% points. Its count includes its share of the bonds, so a formally empty shell has one too.", "Energies are from the valence-band top, and states are counted down to −12 eV, or −17 for Cs 5p, In 5s, In 5p, Pu 6d and Br 4p. A shell may have gaps between its marks, so its centre is a mean and needn't be a level. Weight in a distant band can pull a mark far out, and the centre too.", "The U lowers the filled states of the shell that it acts on and raises the empty ones, so these figures depend on its size.", "In reality the 5f states of Pu are much changed by spin–orbit coupling and by correlation, which are left out, so their figures are only a rough guide.", "The shares of the highest filled and the lowest empty state are means over any states that are degenerate with them. Those within 0.3 eV can differ, since a flatter band nearby can outweigh that state.", "The rest of the states lies in shells that aren't named, such as most elements' outer s, or in no orbital, as between the atoms. Most metals' empty p shells aren't projected on, so their neighbours' counts and shares take in part of that weight.", "The empty d shell of Cs isn't projected on, so the other atoms' shares take in part of that weight.", "The d shell of Pu is wide enough to take in part of the neighbours' states, so its weight in the filled states can be too high.", "These states are calculated without spin–orbit coupling, which would split Br 4p, Cs 5p and In 5p.", "The remaining notes are on the crystal's structure and ground state.", "r²SCAN+U can choose the wrong magnetic order, or give one to a crystal that really has none."], "caution": "The crystal's structure or ground state is in some doubt; see the notes after the results.", "structure": {"cell": {"a": 7.454, "b": 8.206, "c": 8.596, "alpha": 94.05, "beta": 112.89, "gamma": 116.05}, "sites": [["Cs", "1a", 0, 0, 0], ["In", "1a", 0.3982, 0.6205, 0.1998], ["In", "1a", 0.4014, 0.1733, 0.7029], ["Pu", "1a", 0.0096, 0.5642, 0.5151], ["Br", "1a", 0.1865, 0.3568, 0.4005], ["Br", "1a", 0.2473, 0.8607, 0.3777], ["Br", "1a", 0.4012, 0.828, 0.848], ["Br", "1a", 0.6074, 0.352, 0.1848], ["Br", "1a", 0.8231, 0.7982, 0.5521], ["Br", "1a", 0.8807, 0.3282, 0.7314]], "relaxed_in": "r²SCAN+U (U = 1 eV on Pu)", "starting_structure": "a calculated one from the Alexandria database"}, "values": {"filled_shells": {"Cs 5p": {"electrons_per_atom": 6.0, "centre_eV": -7.97, "lower_mark_eV": -8.0, "upper_mark_eV": -7.9}, "In 5s": {"electrons_per_atom": 1.9, "centre_eV": -2.42, "lower_mark_eV": -4.5, "upper_mark_eV": -0.3}, "In 5p": {"electrons_per_atom": 0.8, "centre_eV": null, "lower_mark_eV": null, "upper_mark_eV": -1.0}, "Pu 6d": {"electrons_per_atom": 1.8, "centre_eV": null, "lower_mark_eV": null, "upper_mark_eV": -2.0}, "Pu 5f": {"electrons_per_atom": 5.2, "centre_eV": -0.93, "lower_mark_eV": -2.3, "upper_mark_eV": -0.3}, "Br 4p": {"electrons_per_atom": 5.4, "centre_eV": -2.34, "lower_mark_eV": -3.5, "upper_mark_eV": -1.3}}, "shares_within_0.3_eV_of_the_valence_band_top_percent": {"Br 4p": 39, "In 5s": 35, "Pu 5f": 19, "In 5p": 4, "Pu 6d": 2, "the rest": 1}, "shares_within_0.3_eV_of_the_conduction_band_bottom_percent": {"Pu 5f": 92, "Br 4p": 6, "the rest": 1}, "shares_of_the_highest_filled_state_percent": {"Br 4p": 40, "In 5s": 39, "Pu 5f": 12, "In 5p": 5, "Pu 6d": 2, "the rest": 1}, "shares_of_the_lowest_empty_state_percent": {"Pu 5f": 93, "Br 4p": 6, "the rest": 1}, "other_spins_edge_below_the_valence_band_top_eV": 0.1, "other_spins_edge_above_the_conduction_band_bottom_eV": 1.65, "top_and_bottom_have_opposite_spins": false}, "ground_state": {"method": "r²SCAN+U", "program": "dft", "energy_above_hull_meV_per_atom": 44, "magnetic_order": "ferromagnetic", "kind_of_order_is_decided_in_this_method": false}, "notes_on_the_results": {"notes": ["Part of In 5p lies far down, among the s bands, which pull its lower mark down to −14.5 eV, and can pull its centre too, which comes out at −3.94 eV, so neither is given as a value.", "Part of Pu 6d lies far down, among the s bands, which pull its lower mark down to −14.6 eV, and can pull its centre too, which comes out at −4.93 eV, so neither is given as a value.", "The highest energy at which Cs 5p holds most of the states is −7.91 eV, and the next band begins 3.15 eV above that.", "The remaining notes are on the crystal's structure and ground state.", "The crystal's relaxation moved far from the starting structure.", "The crystal's relaxation began in space group R3 with 10 atoms in the primitive cell, and didn't keep that symmetry.", "The ground state's moments on plutonium are the spins alone, without the orbital moments that spin–orbit coupling brings. The real moments on plutonium, and their order, may be quite different, or they may vanish.", "The magnetic order is undecided, since the lowest states are too close to rank with confidence. The spins lie 7.5 Å or more apart and hardly couple, so they would be paramagnetic at all but the lowest temperatures.", "The electrons with a U may settle in several states, and this is the lowest that a search found in this cell. An order of f orbitals can distort a crystal far more here than it really does."]}, "run_times": {"this_property": ["r²SCAN+U single point with density of states (10 atoms, 80 k-points, 640-point k-mesh for the density of states, spin-polarised): 4.2 min on 16 vCPUs (Intel Xeon)."]}}